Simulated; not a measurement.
{"material": "amorphous Zr₅₉Ti₃₁Ta₁₀ oxide", "family": "amorphous high-κ oxides", "design": {"base": "Zr", "second": "Ti", "second_percent": 31, "third": "Ta", "third_percent": 10, "fourth": null, "fourth_percent": 0, "nitrogen": 0}, "nominal_atomic_percent": {"O": 67.21, "Ta": 3.28, "Ti": 10.16, "Zr": 19.34}, "method": "One cell of this glass, which learned potentials quenched from the melt and DFT then relaxed. One cell's values scatter about the glass's. Springs kept the hot anions from pairing. So fast a quench leaves more disorder than a real glass has, and the composition may really crystallise or unmix. VASP then calculated the cells in r²SCAN+rVV10 at one k-point, without spin. A cell counts as relaxed if no force is over 0.15 eV/Å. A learned potential proposes how the ions follow a strain or a field, and directions in which it slides are pinned. That can leave one cell's modulus a fifth too high. The moduli are Voigt's averages, an upper bound. Neighbours are counted within 1.32 times the cation's usual distance to its three nearest anions, and their means are over the cations. The mean bond length averages each kind of bond's median. The formation energy is from the elements' crystals and molecules, whose runs had their own cutoff and k-meshes, with no correction. The electrons' responses are plain r²SCAN's. The spectrum is of independent electrons on a finer mesh, with the empty bands raised by HSE06's shift. Tauc's line is fitted where α is 30,000 to 200,000 per cm, and no gap is given where it ends well below the cells' lowest transitions. The index is at 633 nm, from ε∞ in a finite field, with that spectrum's dispersion.", "check_against_measurements": {"summary": "Against measurements on dense films and bulk glasses of oxides and oxynitrides, this method's mean error, and its root-mean-square error in a change, were: density 1% low and 5% (45 cases); Young's modulus 18% low and 21% (29 cases); index 1% high and 3% (34 cases); dielectric constant κ 3% low and 37% (76 cases); Tauc gap 13% low and 23% (31 cases, and 1 with no value). Over amorphous materials of all sorts, they were 1% high and 2% for 50 bond lengths, and 1% high and 13% for 53 coordination numbers. No formation energy or thermal conductivity was compared.", "properties": {"density": {"bar": "met", "least_change_taken_as_resolved": "12%"}, "Young's modulus": {"bar": "missed, with an error in a change of 21% (23% among films), against a bar of 11% and 64% for predicting no change", "least_change_taken_as_resolved": "26%"}, "refractive index": {"bar": "missed, with an error in a change of 4.1% among films, against a bar of 3.5% and 19% for predicting no change", "least_change_taken_as_resolved": "7%"}, "dielectric constant κ": {"bar": "missed, with an error in a change of 37% (45% among films), against a bar of 15% and 90% for predicting no change", "least_change_taken_as_resolved": "57%"}, "Tauc gap": {"bar": "missed, with an error in a change of 23%, against a bar of 9% and 39% for predicting no change", "least_change_taken_as_resolved": "26%"}, "mean bond length": {"bar": "missed, with an error in a change of 2.7% among films, against a bar of 2% and 22% for predicting no change", "least_change_taken_as_resolved": "4%"}, "mean coordination number": {"bar": "missed, with an error in a change of 13% (15% among films), against a bar of 10% and 69% for predicting no change", "least_change_taken_as_resolved": "17%"}}}, "known_limit": "In the comparison with measurements, five of nine films with much La or Zr had a calculated κ of 1.6 to 1.8 times the measured one, though two of LaLuO₃ had a third too little. So a rise in κ that comes from adding either may not be real.", "atoms_in_the_cell": {"O": 68, "Ta": 4, "Ti": 10, "Zr": 19}, "density_g_per_cm3": 5.541, "youngs_modulus_gpa": 129.734, "mean_coordination": 6.333, "mean_bond_length_angstrom": 2.072, "formation_energy_ev_per_atom": -3.467, "bulk_modulus_gpa": 113.9, "shear_modulus_gpa": 49.511, "failures": [], "structure_from_the_learned_potential": {"cubic_cell_side_angstrom": 10.661, "positions_angstrom": {"O": [[7.401, 1.088, 3.709], [0.063, 7.212, 10.458], [8.507, 2.352, 10.526], [1.248, 3.834, 8.05], [9.321, 5.707, 3.296], [5.671, 7.417, 1.057], [4.666, 8.435, 5.518], [10.019, 4.711, 0.507], [3.414, 5.678, 6.546], [2.24, 8.903, 4.25], [4.575, 0.51, 5.319], [6.239, 9.797, 2.505], [1.99, 9.179, 8.992], [4.483, 5.488, 4.2], [2.409, 8.251, 6.605], [1.354, 6.24, 5.148], [7.548, 9.159, 4.708], [6.436, 1.463, 8.911], [4.076, 7.588, 2.878], [0.269, 10.184, 10.551], [6.678, 6.935, 3.896], [6.123, 1.588, 1.308], [3.963, 2.286, 2.439], [6.878, 3.658, 7.559], [9.831, 2.563, 4.841], [7.017, 9.22, 7.137], [0.193, 1.856, 9.467], [9.576, 10.469, 4.216], [4.08, 5.532, 9.265], [5.752, 2.702, 4.857], [9.393, 6.689, 8.247], [5.24, 10.063, 0.042], [9.189, 2.849, 2.23], [6.089, 6.248, 6.639], [6.846, 5.952, 9.031], [2.658, 7.22, 10.451], [1.238, 6.422, 7.951], [1.431, 2.403, 0.922], [8.65, 0.139, 1.37], [1.742, 3.214, 5.514], [1.761, 4.664, 10.3], [4.449, 5.032, 1.565], [10.339, 8.07, 4.559], [9.928, 1.244, 7.026], [1.385, 0.403, 4.778], [1.73, 0.704, 7.218], [4.459, 3.24, 7.31], [0.835, 0.347, 2.26], [7.492, 4.556, 5.312], [8.089, 6.094, 0.906], [10.242, 5.144, 6.421], [7.502, 1.293, 6.5], [9.13, 4.092, 8.579], [6.565, 3.933, 0.02], [2.977, 9.491, 0.749], [3.886, 10.409, 2.801], [8.829, 8.293, 2.52], [4.205, 0.133, 7.773], [1.594, 5.888, 1.982], [4.585, 8.347, 8.708], [4.171, 3.107, 10.339], [8.453, 7.105, 5.935], [7.539, 8.824, 10.241], [6.899, 4.052, 2.495], [8.757, 0.239, 9.003], [0.743, 8.404, 1.995], [2.889, 0.933, 10.057], [10.143, 9.265, 7.115]], "Ta": [[3.809, 9.911, 9.41], [6.428, 7.991, 5.875], [8.241, 4.019, 1.012], [0.581, 9.544, 3.606]], "Ti": [[2.829, 5.657, 0.7], [1.44, 4.752, 6.406], [0.566, 1.823, 5.693], [1.241, 8.602, 0.153], [5.201, 3.157, 1.216], [5.371, 6.283, 2.667], [8.09, 10.046, 2.96], [4.697, 9.049, 1.73], [7.061, 7.143, 10.451], [8.573, 7.169, 3.989]], "Zr": [[10.238, 1.457, 0.801], [5.361, 1.042, 3.444], [5.332, 4.493, 5.737], [5.518, 1.539, 6.935], [10.336, 6.496, 1.7], [8.429, 2.179, 8.323], [2.078, 2.787, 9.586], [8.035, 3.038, 4.092], [2.67, 0.872, 1.5], [0.269, 10.626, 8.502], [2.898, 10.151, 5.98], [10.595, 7.273, 6.517], [8.571, 10.261, 6.204], [10.627, 5.329, 9.193], [3.16, 7.003, 8.28], [3.126, 7.055, 4.857], [5.48, 4.216, 9.018], [8.104, 5.404, 7.239], [7.214, 0.198, 10.461]]}}, "structure_relaxed_by_dft": {"cubic_cell_side_angstrom": 10.644, "positions_angstrom": {"O": [[7.404, 1.074, 3.713], [0.062, 7.2, 10.429], [8.491, 2.356, 10.525], [1.219, 3.799, 7.998], [9.27, 5.675, 3.271], [5.646, 7.395, 1.044], [4.642, 8.441, 5.506], [9.987, 4.715, 0.504], [3.407, 5.659, 6.509], [2.249, 8.897, 4.233], [4.576, 0.51, 5.312], [6.245, 9.764, 2.479], [1.997, 9.141, 8.982], [4.475, 5.469, 4.173], [2.392, 8.231, 6.589], [1.347, 6.247, 5.132], [7.533, 9.144, 4.697], [6.426, 1.462, 8.906], [4.068, 7.567, 2.859], [0.297, 10.174, 10.546], [6.649, 6.929, 3.903], [6.116, 1.587, 1.328], [3.958, 2.3, 2.446], [6.834, 3.637, 7.513], [9.827, 2.542, 4.87], [7.004, 9.242, 7.121], [0.18, 1.866, 9.459], [9.567, 10.443, 4.197], [4.078, 5.504, 9.21], [5.747, 2.699, 4.854], [9.375, 6.687, 8.232], [5.23, 10.056, 0.047], [9.174, 2.835, 2.242], [6.068, 6.25, 6.629], [6.849, 5.919, 9.005], [2.657, 7.186, 10.448], [1.242, 6.39, 7.937], [1.447, 2.41, 0.909], [8.652, 0.131, 1.374], [1.768, 3.229, 5.468], [1.756, 4.656, 10.251], [4.423, 5.022, 1.561], [10.313, 8.045, 4.542], [9.915, 1.237, 7.041], [1.365, 0.399, 4.81], [1.738, 0.74, 7.233], [4.426, 3.221, 7.3], [0.863, 0.357, 2.274], [7.489, 4.563, 5.3], [8.062, 6.096, 0.896], [10.223, 5.14, 6.402], [7.509, 1.307, 6.478], [9.105, 4.075, 8.551], [6.542, 3.942, 0.038], [2.985, 9.461, 0.744], [3.892, 10.403, 2.79], [8.813, 8.249, 2.512], [4.212, 0.122, 7.753], [1.553, 5.875, 1.997], [4.601, 8.313, 8.704], [4.157, 3.099, 10.332], [8.43, 7.111, 5.934], [7.53, 8.805, 10.236], [6.877, 4.065, 2.503], [8.753, 0.24, 9.022], [0.728, 8.399, 1.987], [2.885, 0.922, 10.024], [10.142, 9.261, 7.099]], "Ta": [[3.809, 9.888, 9.39], [6.412, 7.996, 5.87], [8.226, 4.009, 1.02], [0.581, 9.537, 3.605]], "Ti": [[2.781, 5.631, 0.732], [1.451, 4.756, 6.38], [0.603, 1.844, 5.734], [1.252, 8.578, 0.158], [5.184, 3.16, 1.224], [5.373, 6.249, 2.655], [8.064, 10.024, 2.949], [4.688, 9.025, 1.724], [7.034, 7.128, 10.413], [8.546, 7.137, 3.993]], "Zr": [[10.234, 1.464, 0.816], [5.355, 1.053, 3.443], [5.311, 4.489, 5.74], [5.522, 1.54, 6.931], [10.268, 6.527, 1.691], [8.426, 2.17, 8.31], [2.076, 2.777, 9.539], [8.044, 3.029, 4.107], [2.68, 0.883, 1.486], [0.275, 10.608, 8.504], [2.911, 10.128, 5.972], [10.591, 7.274, 6.508], [8.576, 10.26, 6.176], [10.595, 5.318, 9.172], [3.158, 6.99, 8.264], [3.124, 7.049, 4.823], [5.472, 4.194, 9.005], [8.089, 5.394, 7.215], [7.204, 0.199, 10.462]]}}, "run_times": ["melt and quench on the learned potential PET-MAD-S 1.6 (with VASP's single points, to correct its pressure), 6 runs (100 to 104 atoms): 6,775 to 10,034 s each on 4 vCPUs (AMD EPYC).", "r²SCAN+rVV10 relaxation in VASP, 6 runs (100 to 104 atoms): 358 to 2,005 s each on 16 vCPUs (AMD EPYC, Intel Xeon).", "r²SCAN response to a field in VASP, 4 runs (100 to 104 atoms): 1,568 to 3,966 s each on 16 vCPUs (AMD EPYC).", "r²SCAN+rVV10 force constants in VASP, 4 runs (100 to 104 atoms): 553 to 1,388 s each on 16 vCPUs (AMD EPYC, Intel Xeon).", "r²SCAN+rVV10 elastic constants in VASP, 6 runs (100 to 104 atoms): 1,004 to 1,915 s each on 16 vCPUs (AMD EPYC).", "HSE06 levels in VASP, 4 runs (100 to 104 atoms): 262 to 426 s each on 16 vCPUs (AMD EPYC, Intel Xeon).", "r²SCAN optical spectrum in VASP, 4 runs (100 to 104 atoms): 887 to 1,402 s each on 16 vCPUs (AMD EPYC)."]}